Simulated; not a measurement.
{"material": "amorphous SiO₂/largely crystalline HfO₂ with an oxide layer of 50% Nb and 50% Tm, at 10.9×10¹⁴ cations/cm²", "family": "thinner and thicker dipole layers between amorphous silica and largely crystalline hafnia", "design": {"dopant": "Nb", "codopant": "Tm", "share": 50, "cations": 12}, "added_cations_1e14_per_cm2": {"Nb": 5.44, "Tm": 5.44}, "method": "Learned potentials made this structure. NEP89 quenched the two films, and PET-MAD relaxed them, and then, with every mass set to 25 u, melted the middle of the stack at 5000 K, held it at 3200 K for 4.5 ps, cooled it to 1400 K in 9 ps and then to 100 K, and relaxed it. r²SCAN in our DFT code at 500 eV (PAW, Γ point, dipole correction) then relaxed it for up to 12 steps, towards 0.12 eV/Å. Atoms tagged 0 stayed where the potentials put them, and those tagged 2 moved as one body. The undoped stacks' and crystalline oxides' values were calculated beforehand in our DFT code, with the same PAW files. A threshold shift is the vacuum step of a blank, which is the same stack with a layer of HfO₂, less this stack's. The learned potential is poor for open 4f shells, so it melted Lu in place of Tm, and only the DFT relaxation tells the two apart. There Tm is trivalent, with its 4f electrons held in the core, so their levels are left out of the gap. The blank's layer has as many cations as this one. What HSE06 adds to the blank is taken from a blank with eight. No cell was tested for whether bonds still join the silica to the hafnia.", "check_against_measurements": "At this dose the method failed its check. With La, Al and Y, mean shifts from the blank were 0.37 V off, where predicting no shift gives 0.29, though the three came out in the measured order. From the stack with no layer, which wasn't the check's zero, they were 0.20 V off. The measured values were interpolated or scaled from other doses, and the other elements and quantities are unchecked at this one. No measured shift was compared for Nb. No measured shift was compared for Tm.", "limits": "There is no silicon channel, gate metal or fixed charge, and the layer was put at the interface by hand. The potentials have no explicit long-range electrostatics. PET-MAD's energies favour large dipoles more than r²SCAN's do, so it probably exaggerates differences between layers. The slab's free faces can set its gap. The melt's height is fixed by an assumed volume for each oxide, which the added thickness mostly repeats.", "note": "This is one small glass. Its step scatters from glass to glass by 0.6 to 1.2 V, depending on the layer, so only the mean of many is a prediction. A state's shares are as our DFT code divides it among the atoms, and another division would give other shares.", "caution": "Some of these results are doubtful; see the notes after them.", "zero_of_the_shifts": "The blank only adds HfO₂ to HfO₂, which should shift nothing, yet its vacuum step lies 0.41 ± 0.05 V from that of the stack with no layer, for an unknown cause. So the zero of these shifts is unsure by about that much, and those from the blank were mostly more negative than the measured ones. This layer's mean shift is negative from the blank and positive from the stack with no layer, so the calculation doesn't show which way it moves a threshold.", "threshold_shift_of_all_cells_V": {"mean": -0.107, "standard_error": 0.078, "cells": 128, "mean_from_the_stack_with_no_layer": 0.303}, "r2SCAN": {"vacuum_step_hafnia_less_silica_eV": -0.405, "slab_gap_eV": 3.353, "highest_filled_state_shares": {"O": 0.95, "Si": 0.0, "Hf": 0.05, "Nb": 0.0, "Tm": 0.0}, "lowest_empty_state_shares": {"O": 0.34, "Si": 0.01, "Hf": 0.01, "Nb": 0.62, "Tm": 0.02}, "threshold_shift_V": -1.35, "largest_force_left_eV_per_angstrom": 0.113, "dopants": {"Nb": {"effective_coordination_number": 4.81, "oxygen_bond_angstrom": 1.928, "share_of_its_oxygens_on_Si": 0.17, "share_of_its_oxygens_on_Hf": 0.5}, "Tm": {"effective_coordination_number": 5.1, "oxygen_bond_angstrom": 2.192, "share_of_its_oxygens_on_Si": 0.11, "share_of_its_oxygens_on_Hf": 0.52}}, "Si_O_Si_bridges": 44, "oxygens_on_one_Si": 8, "O_O_bonds": 0}, "structure_from_the_learned_potentials": {"cell_angstrom": [10.5, 10.5, 31.0], "elements": "O Si O Si O O O O O O Si O Si O O O O Si O Si O O O Si O O Si O O O O Si Si Si O O Si O Si O O O O O O O Si Si Si O Si O Si Si O Si O O O O Si O Si Si O O O O O O Si O O Hf O O Hf Hf Hf Hf O Hf O O Hf O Hf Hf Hf Hf O Hf O O O Hf O O Hf Hf O O O O O O O O O O O Hf Hf O O O O O Hf O Hf Hf O Hf Hf O O O Hf O O O O O O O Hf O O O O O O O O Nb O O O O O Tm O Nb Tm O O Nb O Tm O O Tm O O O O O Nb Tm O O Nb Tm O O O Nb O O", "tags": "011100111010010010100100011001100000111000110001110100000111101111111011211212222112122221111221122112222122121211212221211211122221121111121211111111111111111111111111111111111111", "positions_angstrom": [[3.092, 1.121, 7.781], [9.666, 8.861, 11.62], [5.35, 6.199, 9.844], [4.228, 8.694, 12.777], [2.183, 6.984, 5.99], [3.866, 6.94, 8.03], [1.95, 2.314, 9.669], [9.989, 8.074, 10.24], [4.605, 9.938, 13.667], [9.058, 6.115, 8.699], [1.878, 10.15, 11.396], [5.565, 9.463, 7.622], [1.804, 0.98, 8.746], [0.321, 5.64, 10.576], [3.583, 2.873, 5.967], [0.832, 9.074, 6.628], [9.561, 1.934, 10.562], [8.568, 6.41, 7.188], [1.853, 10.222, 9.772], [7.041, 9.083, 8.184], [3.903, 4.361, 8.264], [9.346, 7.924, 12.893], [1.005, 6.893, 8.301], [4.42, 4.039, 6.75], [9.868, 6.897, 6.299], [5.312, 8.128, 11.735], [4.924, 3.328, 12.666], [9.535, 0.22, 5.62], [8.294, 2.97, 8.249], [2.148, 1.146, 12.001], [2.927, 9.041, 11.845], [8.001, 0.454, 6.153], [0.483, 0.132, 6.355], [3.167, 1.306, 6.176], [6.786, 10.088, 5.415], [8.024, 4.979, 6.566], [1.678, 5.304, 11.373], [7.368, 6.598, 11.318], [7.471, 5.074, 11.868], [7.524, 7.674, 7.43], [7.779, 2.079, 5.974], [0.487, 0.898, 7.802], [6.812, 8.598, 9.701], [3.836, 3.938, 13.732], [7.997, 10.326, 7.682], [5.934, 3.531, 6.956], [3.774, 6.914, 6.386], [8.296, 2.8, 9.884], [2.48, 2.518, 11.18], [0.442, 9.775, 12.023], [7.532, 3.424, 6.898], [6.984, 7.781, 14.433], [3.947, 5.738, 9.137], [5.308, 9.598, 6.026], [4.627, 8.132, 5.674], [0.841, 7.464, 6.777], [4.285, 0.281, 5.608], [6.016, 4.456, 12.248], [7.224, 1.743, 10.629], [8.501, 9.956, 11.344], [8.474, 1.06, 11.494], [4.343, 5.45, 5.922], [10.355, 6.697, 9.462], [6.162, 7.396, 10.598], [8.137, 4.204, 10.67], [1.762, 6.147, 12.731], [3.314, 3.599, 16.823], [2.886, 5.63, 10.344], [5.686, 2.092, 13.362], [1.712, 0.873, 5.543], [2.338, 6.83, 14.08], [4.059, 2.859, 11.353], [3.822, 3.107, 23.578], [6.763, 8.33, 20.134], [0.208, 9.983, 19.837], [9.023, 8.353, 25.533], [6.702, 4.823, 20.187], [10.32, 3.102, 25.161], [2.408, 8.355, 24.06], [5.072, 3.103, 25.163], [6.543, 10.103, 23.771], [6.775, 1.351, 20.25], [6.655, 0.139, 15.823], [9.072, 6.602, 23.575], [9.398, 10.086, 21.457], [9.022, 1.355, 25.533], [10.319, 6.602, 25.161], [10.321, 10.102, 25.162], [7.656, 1.353, 24.057], [7.095, 1.615, 14.648], [2.764, 10.013, 19.933], [4.034, 3.094, 21.438], [7.946, 8.232, 21.848], [9.072, 10.102, 23.576], [3.774, 8.356, 25.536], [5.094, 2.962, 17.655], [0.002, 8.343, 21.749], [3.773, 4.859, 25.537], [2.407, 4.856, 24.061], [4.131, 6.636, 21.378], [7.919, 4.95, 21.879], [0.964, 4.853, 25.583], [3.773, 1.356, 25.536], [9.023, 4.854, 25.534], [1.294, 6.605, 23.772], [0.962, 7.893, 17.702], [9.073, 3.103, 23.575], [6.216, 8.352, 25.581], [5.196, 4.804, 21.619], [6.545, 3.102, 23.772], [0.704, 3.752, 14.907], [5.071, 10.102, 25.162], [1.45, 8.399, 20.241], [2.941, 6.867, 19.742], [6.215, 1.352, 25.584], [10.474, 4.8, 21.681], [1.294, 3.103, 23.774], [1.294, 10.105, 23.773], [7.658, 4.853, 24.058], [7.957, 1.35, 21.971], [2.406, 1.354, 24.061], [9.364, 6.596, 21.494], [8.248, 6.565, 19.711], [7.656, 8.353, 24.058], [4.07, 10.106, 21.419], [6.725, 4.343, 18.07], [5.221, 1.338, 21.569], [3.822, 10.104, 23.577], [5.07, 6.602, 25.161], [6.543, 6.602, 23.77], [3.823, 6.606, 23.577], [6.198, 2.964, 15.928], [4.391, 1.093, 17.273], [0.965, 8.353, 25.585], [7.944, 10.131, 20.072], [2.647, 4.92, 21.789], [9.346, 3.042, 21.501], [6.883, 8.535, 17.983], [2.702, 3.183, 19.912], [0.965, 1.352, 25.585], [7.92, 3.072, 20.102], [6.215, 4.852, 25.583], [2.697, 8.331, 21.914], [10.453, 1.327, 21.674], [2.28, 1.767, 14.865], [0.617, 8.906, 15.981], [8.688, 2.601, 15.468], [2.723, 1.361, 21.904], [5.239, 8.417, 21.566], [4.751, 5.963, 17.156], [9.387, 4.457, 17.502], [5.992, 7.316, 16.391], [8.618, 1.412, 13.095], [7.889, 4.07, 16.589], [10.479, 1.786, 14.502], [1.632, 3.744, 11.81], [3.804, 7.452, 13.783], [1.341, 4.629, 20.17], [1.312, 8.048, 14.438], [2.828, 6.383, 17.562], [2.41, 5.843, 15.357], [5.327, 3.113, 19.74], [1.443, 1.274, 20.146], [5.673, 6.584, 19.935], [2.116, 9.815, 16.353], [6.698, 1.459, 18.176], [4.704, 9.059, 16.646], [8.373, 5.252, 13.218], [5.908, 10.222, 17.604], [3.737, 0.192, 15.409], [7.542, 5.682, 15.762], [10.124, 10.39, 15.478], [8.514, 6.908, 14.292], [9.905, 6.41, 18.062], [1.324, 5.096, 18.334], [0.202, 3.137, 19.881], [9.546, 7.348, 15.886], [2.523, 3.658, 15.126], [5.483, 10.073, 19.616], [0.346, 6.576, 20.034]]}, "structure_after_r2SCAN": {"cell_angstrom": [10.5, 10.5, 31.0], "elements": "O Si O Si O O O O O O Si O Si O O O O Si O Si O O O Si O O Si O O O O Si Si Si O O Si O Si O O O O O O O Si Si Si O Si O Si Si O Si O O O O Si O Si Si O O O O O O Si O O Hf O O Hf Hf Hf Hf O Hf O O Hf O Hf Hf Hf Hf O Hf O O O Hf O O Hf Hf O O O O O O O O O O O Hf Hf O O O O O Hf O Hf Hf O Hf Hf O O O Hf O O O O O O O Hf O O O O O O O O Nb O O O O O Tm O Nb Tm O O Nb O Tm O O Tm O O O O O Nb Tm O O Nb Tm O O O Nb O O", "tags": "011100111010010010100100011001100000111000110001110100000111101111111011211212222112122221111221122112222122121211212221211211122221121111121211111111111111111111111111111111111111", "positions_angstrom": [[3.092, 1.121, 7.781], [9.8, 8.829, 11.602], [5.372, 6.172, 9.82], [4.258, 8.601, 12.699], [2.183, 6.984, 5.99], [3.866, 6.94, 8.03], [1.912, 2.328, 9.645], [10.147, 8.039, 10.241], [4.524, 9.819, 13.66], [9.058, 6.115, 8.699], [1.969, 10.138, 11.353], [5.565, 9.463, 7.622], [1.804, 0.98, 8.746], [0.318, 5.534, 10.518], [3.583, 2.873, 5.967], [0.832, 9.074, 6.628], [9.571, 1.852, 10.507], [8.568, 6.41, 7.188], [1.893, 10.203, 9.733], [7.041, 9.083, 8.184], [3.903, 4.361, 8.264], [9.56, 7.848, 12.849], [1.005, 6.893, 8.301], [4.42, 4.039, 6.75], [9.868, 6.897, 6.299], [5.389, 8.152, 11.669], [4.985, 3.226, 12.533], [9.535, 0.22, 5.62], [8.294, 2.97, 8.249], [2.334, 1.126, 11.909], [2.941, 8.944, 11.778], [8.001, 0.454, 6.153], [0.483, 0.132, 6.355], [3.167, 1.306, 6.176], [6.786, 10.088, 5.415], [8.024, 4.979, 6.566], [1.674, 5.313, 11.355], [7.412, 6.535, 11.272], [7.496, 5.002, 11.809], [7.524, 7.674, 7.43], [7.779, 2.079, 5.974], [0.487, 0.898, 7.802], [6.855, 8.569, 9.683], [3.872, 3.711, 13.626], [7.997, 10.326, 7.682], [5.934, 3.531, 6.956], [3.774, 6.914, 6.386], [8.3, 2.713, 9.848], [2.555, 2.534, 11.111], [0.512, 9.846, 12.009], [7.532, 3.424, 6.898], [7.092, 7.651, 14.161], [3.947, 5.738, 9.137], [5.308, 9.598, 6.026], [4.627, 8.132, 5.674], [0.841, 7.464, 6.777], [4.285, 0.281, 5.608], [6.043, 4.432, 12.245], [7.237, 1.594, 10.486], [8.573, 9.825, 11.245], [8.473, 0.923, 11.368], [4.343, 5.45, 5.922], [10.377, 6.651, 9.453], [6.213, 7.357, 10.563], [8.11, 4.105, 10.62], [1.67, 6.273, 12.652], [3.227, 3.416, 16.596], [2.89, 5.671, 10.345], [5.763, 1.926, 13.052], [1.712, 0.873, 5.543], [2.416, 6.798, 13.998], [4.129, 2.911, 11.162], [3.819, 2.767, 23.227], [6.748, 7.996, 19.787], [0.161, 9.63, 19.472], [9.019, 8.013, 25.182], [6.669, 4.485, 19.897], [10.316, 2.762, 24.81], [2.405, 8.015, 23.709], [5.068, 2.763, 24.812], [6.54, 9.763, 23.42], [6.743, 1.022, 19.934], [6.67, -0.224, 15.582], [9.068, 6.262, 23.224], [9.372, 9.745, 21.097], [9.019, 1.015, 25.182], [10.316, 6.262, 24.81], [10.317, 9.762, 24.811], [7.653, 1.013, 23.706], [7.005, 1.34, 14.467], [2.749, 9.659, 19.593], [3.992, 2.75, 21.1], [7.936, 7.908, 21.495], [9.068, 9.761, 23.225], [3.77, 8.015, 25.185], [5.029, 2.722, 17.365], [-0.005, 8.021, 21.406], [3.77, 4.519, 25.186], [2.404, 4.516, 23.71], [4.135, 6.308, 21.068], [7.92, 4.631, 21.53], [0.96, 4.513, 25.232], [3.77, 1.016, 25.184], [9.02, 4.514, 25.183], [1.291, 6.265, 23.421], [1.034, 7.615, 17.578], [9.07, 2.763, 23.224], [6.213, 8.012, 25.23], [5.179, 4.458, 21.313], [6.541, 2.762, 23.421], [0.623, 3.584, 14.675], [5.067, 9.762, 24.811], [1.433, 8.062, 19.89], [2.936, 6.483, 19.453], [6.212, 1.012, 25.233], [10.467, 4.444, 21.357], [1.29, 2.763, 23.423], [1.291, 9.765, 23.422], [7.654, 4.513, 23.706], [7.954, 0.998, 21.615], [2.403, 1.014, 23.71], [9.355, 6.274, 21.163], [8.255, 6.298, 19.361], [7.653, 8.013, 23.707], [4.049, 9.772, 21.085], [6.664, 4.055, 17.79], [5.206, 1.01, 21.254], [3.819, 9.764, 23.226], [5.067, 6.262, 24.81], [6.54, 6.262, 23.42], [3.819, 6.266, 23.226], [6.137, 2.751, 15.645], [4.338, 0.867, 16.917], [0.962, 8.013, 25.234], [7.912, 9.8, 19.697], [2.628, 4.564, 21.449], [9.34, 2.688, 21.149], [6.785, 8.241, 17.612], [2.686, 2.862, 19.543], [0.962, 1.012, 25.234], [7.889, 2.736, 19.772], [6.212, 4.512, 25.232], [2.704, 7.99, 21.57], [10.445, 0.977, 21.297], [2.154, 1.568, 14.684], [0.568, 8.827, 15.999], [8.599, 2.34, 15.285], [2.699, 1.028, 21.532], [5.241, 8.095, 21.218], [4.768, 5.658, 16.782], [9.311, 4.118, 17.291], [5.867, 7.117, 15.97], [8.574, 1.247, 12.96], [7.831, 3.864, 16.327], [10.379, 1.581, 14.337], [1.729, 3.754, 11.807], [3.935, 7.238, 13.605], [1.311, 4.294, 19.856], [1.788, 8.215, 14.609], [2.845, 6.046, 17.321], [2.345, 5.67, 15.133], [5.293, 2.788, 19.428], [1.415, 0.922, 19.738], [5.665, 6.243, 19.622], [1.685, 10.046, 16.706], [6.62, 1.16, 17.857], [4.49, 8.769, 16.447], [8.487, 5.13, 13.094], [5.84, 9.946, 17.307], [3.357, -0.178, 15.373], [7.63, 5.58, 15.607], [9.993, 10.121, 15.229], [8.619, 6.78, 14.142], [9.906, 6.092, 17.777], [1.263, 4.781, 18.007], [0.173, 2.803, 19.527], [9.702, 7.192, 15.707], [2.441, 3.445, 14.906], [5.444, 9.773, 19.298], [0.347, 6.211, 19.751]]}, "notes_on_the_results": {"known_limit": "Where our DFT code holds a lanthanide's 4f shell in the core, it uses pslibrary's PAW files with an added f projector. That projector was set by agreement with VASP, so a repeat in VASP isn't wholly independent. "}, "run_times": ["melt and quench of 2 cells with the learned potential PET-MAD, 64 runs (180 atoms): 2,581 to 5,042 s each on 4 vCPUs (AMD EPYC, Intel Xeon).", "r²SCAN relaxation in our DFT code, 128 runs (180 atoms): 157 to 736 s each on 16 vCPUs (AMD EPYC, Intel Xeon).", "HSE06 single point in our DFT code, 4 runs (180 atoms): 952 to 1,019 s each on 16 vCPUs (AMD EPYC)."]}